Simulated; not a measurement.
{"series": "The ions of As(NHMe)X2, in the gas", "what_changes": "the ligand X", "about": "These values are gathered from the members' own records, and the series may have further members that aren't given here. A pair of members is compared in the methods that have both. The methods disagree on it if two put it in opposite orders, each by more than any stated margin, and it's otherwise too close to tell if one is within that margin. Signs are counted likewise. A percentage is null where the mean size is within the margin. Agreement between methods doesn't show that they're right.", "quantities": [{"quantity": "the vertical ionisation energy, in eV", "methods_and_checks": ["Single points in PySCF, in a triple-zeta basis with diffuse functions (quadruple zeta for CCSD(T)), on ωB97X-D3(BJ) structures, with a shared spin–orbit shift and, unless the value is vertical, zero-point energy. A member may never have been made. The check that follows covers only the members that are marked as within it. On 58 measured vertical ionisation energies of main-group molecules (all closed-shell, and mostly halides, hydrides and organics), ωB97M-V is off by a mean of 0.14 eV (1.3%), which passes the limit of 3% that was set beforehand, as do its trends."], "members": [{"member": "AsH2(NHMe) (X = H)", "ωB97M-V": 9.12, "PBE0-D3(BJ)": 9.0, "r²SCAN-D4": 8.92, "B2GP-PLYP-D3(BJ)": 9.14, "CCSD(T)": 9.21}, {"member": "AsMe2(NHMe) (X = Me)", "ωB97M-V": 8.57, "PBE0-D3(BJ)": 8.38, "r²SCAN-D4": 8.26, "B2GP-PLYP-D3(BJ)": 8.61, "CCSD(T)": 8.7}, {"member": "AsCl2(NHMe) (X = Cl)", "ωB97M-V": 9.79, "PBE0-D3(BJ)": 9.61, "r²SCAN-D4": 9.45, "B2GP-PLYP-D3(BJ)": 9.8, "CCSD(T)": 9.88}], "agreement": {"margin": 0.05, "all methods": {"on_each_member's_sign": {"agree": 3, "disagree": 0}, "on_each_pair's_order": {"agree": 3, "disagree": 0}}, "PBE0-D3(BJ) against ωB97M-V": {"on_each_member's_sign": {"agree": 3, "disagree": 0}, "on_each_pair's_order": {"agree": 3, "disagree": 0}, "mean_difference": -0.163, "mean_absolute_difference_as_percent_of_the_mean_size": 1.8, "mean_absolute_difference_in_changes_between_members_as_percent_of_their_mean_size": 5.7}, "r²SCAN-D4 against ωB97M-V": {"on_each_member's_sign": {"agree": 3, "disagree": 0}, "on_each_pair's_order": {"agree": 3, "disagree": 0}, "mean_difference": -0.283, "mean_absolute_difference_as_percent_of_the_mean_size": 3.1, "mean_absolute_difference_in_changes_between_members_as_percent_of_their_mean_size": 11.5}, "B2GP-PLYP-D3(BJ) against ωB97M-V": {"on_each_member's_sign": {"agree": 3, "disagree": 0}, "on_each_pair's_order": {"agree": 3, "disagree": 0}, "mean_difference": 0.0233, "mean_absolute_difference_as_percent_of_the_mean_size": 0.3, "mean_absolute_difference_in_changes_between_members_as_percent_of_their_mean_size": 2.5}, "CCSD(T) against ωB97M-V": {"on_each_member's_sign": {"agree": 3, "disagree": 0}, "on_each_pair's_order": {"agree": 3, "disagree": 0}, "mean_difference": 0.103, "mean_absolute_difference_as_percent_of_the_mean_size": 1.1, "mean_absolute_difference_in_changes_between_members_as_percent_of_their_mean_size": 3.3}}}, {"quantity": "the adiabatic ionisation energy, in eV", "methods_and_checks": ["Single points in PySCF, in a triple-zeta basis with diffuse functions (quadruple zeta for CCSD(T)), on ωB97X-D3(BJ) structures, with a shared spin–orbit shift and, unless the value is vertical, zero-point energy. A member may never have been made. Each ion has the lowest form that any start reached. Other isomers weren't searched for, and may lie lower. The check that follows covers only the members that are marked as within it. On 34 measured adiabatic ionisation energies of main-group molecules (mostly small hydrides, halides and alkyls, and none of Ga, In, Sn or Zn), ωB97M-V is off by a mean of 0.16 eV (1.6%), which passes the limit of 3% that was set beforehand, as do its trends."], "members": [{"member": "AsH2(NHMe) (X = H)", "ωB97M-V": 8.23, "PBE0-D3(BJ)": 8.07, "r²SCAN-D4": 7.99, "B2GP-PLYP-D3(BJ)": 8.2, "CCSD(T)": 8.3}, {"member": "AsMe2(NHMe) (X = Me)", "ωB97M-V": 7.57, "PBE0-D3(BJ)": 7.39, "r²SCAN-D4": 7.33, "B2GP-PLYP-D3(BJ)": 7.49, "CCSD(T)": 7.63}, {"member": "AsCl2(NHMe) (X = Cl)", "note": "In ωB97M-V the form found of AsCl2(NHMe)⁺ lies 0.25 eV above AsCl2 and NHMe⁺ (rearranged), so it's at best metastable, and a loose complex of those would be lower.", "ωB97M-V": 8.96, "PBE0-D3(BJ)": 8.81, "r²SCAN-D4": 8.72, "B2GP-PLYP-D3(BJ)": 8.97, "CCSD(T)": 9.05}], "agreement": {"margin": 0.05, "all methods": {"on_each_member's_sign": {"agree": 3, "disagree": 0}, "on_each_pair's_order": {"agree": 3, "disagree": 0}}, "PBE0-D3(BJ) against ωB97M-V": {"on_each_member's_sign": {"agree": 3, "disagree": 0}, "on_each_pair's_order": {"agree": 3, "disagree": 0}, "mean_difference": -0.163, "mean_absolute_difference_as_percent_of_the_mean_size": 2.0, "mean_absolute_difference_in_changes_between_members_as_percent_of_their_mean_size": 2.2}, "r²SCAN-D4 against ωB97M-V": {"on_each_member's_sign": {"agree": 3, "disagree": 0}, "on_each_pair's_order": {"agree": 3, "disagree": 0}, "mean_difference": -0.24, "mean_absolute_difference_as_percent_of_the_mean_size": 2.9, "mean_absolute_difference_in_changes_between_members_as_percent_of_their_mean_size": 0.0}, "B2GP-PLYP-D3(BJ) against ωB97M-V": {"on_each_member's_sign": {"agree": 3, "disagree": 0}, "on_each_pair's_order": {"agree": 3, "disagree": 0}, "mean_difference": -0.0333, "mean_absolute_difference_as_percent_of_the_mean_size": 0.5, "mean_absolute_difference_in_changes_between_members_as_percent_of_their_mean_size": 6.5}, "CCSD(T) against ωB97M-V": {"on_each_member's_sign": {"agree": 3, "disagree": 0}, "on_each_pair's_order": {"agree": 3, "disagree": 0}, "mean_difference": 0.0733, "mean_absolute_difference_as_percent_of_the_mean_size": 0.9, "mean_absolute_difference_in_changes_between_members_as_percent_of_their_mean_size": 2.2}}}, {"quantity": "the peak of the total cross section for ionisation by electrons, in Å²", "methods_and_checks": ["The binary-encounter-Bethe (BEB) model, on PySCF's Hartree–Fock orbitals with its threshold moved to DFT's ionisation energy, or on G₀W₀'s levels from ωB97X-D3(BJ). Both have core potentials beyond Ne. On 13 measured peak cross sections of main-group molecules (etchants, CO2 and halides of Si, Ga, Ge and Sn), BEB on Hartree–Fock's levels is off by a mean of 1.54 Å² (20.6%), and it misses the limits that were set beforehand (20% in values, 50% in their differences, and 85% of those with the right sign). On those 13, BEB on G₀W₀'s levels is off by 22.7%, and misses the limits too. On 7 more (alcohols, oxides of nitrogen and C2H2), which are too few to judge, the two are off by 12.5% and 20.6%, or 16.1% and 19.5% with a rough value for SiMe4."], "members": [{"member": "AsH2(NHMe) (X = H)", "BEB on Hartree–Fock's levels": 9.95, "BEB on G₀W₀'s levels": 10.6}, {"member": "AsMe2(NHMe) (X = Me)", "BEB on Hartree–Fock's levels": 15.2, "BEB on G₀W₀'s levels": 16.6}, {"member": "AsCl2(NHMe) (X = Cl)", "BEB on Hartree–Fock's levels": 14.6, "BEB on G₀W₀'s levels": 16.3}], "agreement": {"BEB on G₀W₀'s levels against BEB on Hartree–Fock's levels": {"on_each_member's_sign": {"agree": 3, "disagree": 0}, "on_each_pair's_order": {"agree": 3, "disagree": 0}, "mean_difference": 1.25, "mean_absolute_difference_as_percent_of_the_mean_size": 9.4, "mean_absolute_difference_in_changes_between_members_as_percent_of_their_mean_size": 20.0}}}, {"quantity": "the mean static electronic polarisability, in Å³", "methods_and_checks": ["ωB97M-V without its VV10 term, in PySCF, with all electrons in x2c-TZVPPall and diffuse functions. The polarisability is the electronic part alone, from the dipole in small static fields. The check that follows covers only the members that are marked as within it. On 16 measured polarisabilities (of hydrides, halides, three metallocenes and OsO4), ωB97M-V is off by a mean of 0.31 Å³ (3.6%), which passes the limit of 6% that was set beforehand, as do its trends."], "members": [{"member": "AsH2(NHMe) (X = H)", "ωB97M-V": 8.28}, {"member": "AsMe2(NHMe) (X = Me)", "ωB97M-V": 12.0}, {"member": "AsCl2(NHMe) (X = Cl)", "ωB97M-V": 12.1}]}]}